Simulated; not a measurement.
{"formula": "SrAu3In4", "space_group": "P4/mmm", "property": "relaxed structure and formation energy", "method": {"name": "r²SCAN", "program": "our DFT code", "known_error": "On alloys and other crystals with few anions or none in our tests, it missed measured formation enthalpies by 0.05 eV per atom and volumes by 1.5% on average. Its competing phases and elements may have used any of our builds. Put on one zero, their energies agreed within 0.13 meV per atom in nine of ten, but about one magnetic run in fifty ended in another state."}, "notes": ["A learned potential took the relaxation's first steps, and DFT finished it. No distortion of lower symmetry was looked for, except any that an order of spins or orbitals brings, so the crystal may be unstable against one.", "The values with spin–orbit coupling rest on a further run, with no atom moved. All the others leave it out. In our tests on six compounds, our DFT code and VASP differed by 0.01 eV per atom on average in the coupling's effect on the formation energy.", "The hull is built from a list of measured and predicted phases of these elements, in the same method. Most of those were relaxed by a learned potential and then loosely by DFT, which in a few left the potential's cell as it was.", "In our tests the cohesive energies of 22 transition metals missed by 0.4 eV per atom on average, and a compound carries its elements' errors in proportion.", "The states at the Fermi level are averaged over about 0.1 eV.", "A label such as Au1 counts that element's sites, in the structure's order.", "The formation energy is relative to fcc Sr (ferromagnetic in r²SCAN, unlike the real metal; the moments lower that metal by about 8 meV per Sr atom), fcc Au and tetragonal In.", "Our list of phases has no other structure of this formula, so none was compared."], "structure": {"cell": {"a": 4.566, "c": 9.359}, "sites": [["Sr", "1a", 0, 0, 0], ["Au", "1b", 0, 0, 0.5], ["Au", "2h", 0.5, 0.5, 0.145], ["In", "4i", 0, 0.5, 0.3214]], "relaxed_in": "r²SCAN", "before_relaxation": {"source": "a guess, made by putting other elements into a known structure and scaling its cell", "space_group": "P4/mmm", "cell": {"a": 4.617, "c": 9.273}, "sites": [["Sr", "1a", 0, 0, 0], ["Au", "1b", 0, 0, 0.5], ["Au", "2h", 0.5, 0.5, 0.1479], ["In", "4i", 0, 0.5, 0.3245]]}}, "values": {"formation_energy_eV_per_atom": -0.52, "energy_above_hull_meV_per_atom": 0, "cohesive_energy_eV_per_atom": 3.23, "band_gap_eV": 0.0, "states_at_fermi_level_per_eV_per_atom": 0.37, "unenhanced_sommerfeld_coefficient_mJ_per_K2_per_mol_of_atoms": 0.88, "density_g_per_cm3": 9.68, "volume_Å3_per_atom": 24.39, "magnetic_order": "none", "formation_energy_with_spin_orbit_eV_per_atom": -0.534, "band_gap_with_spin_orbit_eV": 0.0, "states_at_fermi_level_with_spin_orbit_per_eV_per_atom": 0.38, "dimensions_of_bonding": 3, "is_polar": false, "nearest_neighbours_Å": {"Au–Au": 2.71, "Au–In": 2.82, "Sr–Au": 3.5}, "neighbours": {"Sr": "8 Au at 3.50 Å and 8 In at 3.78 Å", "Au1": "8 In at 2.83 Å [cube]", "Au2": "1 Au at 2.71 Å, 4 In at 2.82 Å and 4 Sr at 3.50 Å", "In": "4 Au (2 at 2.82 and 2 at 2.83 Å), 5 In (4 at 3.23 and 1 at 3.34 Å) and 2 Sr at 3.78 Å"}, "lowest_mixture_of_other_formulas": [{"formula": "Sr4Au9In13", "space_group": "P-6m2", "share_of_atoms": 0.464, "formation_energy_eV_per_atom": -0.555, "structure_is_from": "the Materials Project"}, {"formula": "SrAu3In3", "space_group": "Pmmn", "share_of_atoms": 0.375, "formation_energy_eV_per_atom": -0.562, "structure_is_from": "the Materials Project"}, {"formula": "AuIn2", "space_group": "Fm-3m", "share_of_atoms": 0.161, "formation_energy_eV_per_atom": -0.312, "structure_is_from": "the Materials Project"}], "energy_above_that_mixture_meV_per_atom": -1}, "notes_on_the_results": {"notes": ["No lower state came from starting with parallel spins."]}, "run_times": {"relaxation_and_ground_state": ["The learned potential PET-MAD, first guess at the structure, which DFT may not use (8 atoms): 14 s on 4 vCPUs (AMD EPYC).", "Our DFT code, r²SCAN single point, 5 runs (8 atoms): from 9 s (192 k-points, light settings) to 17 s (486 k-points) on 4 vCPUs (AMD EPYC), summing to 64 s.", "Our DFT code, r²SCAN relaxation (8 atoms, 192 k-points, 6 steps): 23 s on 4 vCPUs (AMD EPYC).", "Our DFT code, r²SCAN relaxation (8 atoms, 486 k-points, 4 steps): 10 s on 16 vCPUs (AMD EPYC).", "Our DFT code, r²SCAN single point with band energies (8 atoms, 216 k-points, bands at 121 k-points): 26 s on 4 vCPUs (AMD EPYC).", "Our DFT code, r²SCAN single point with density of states (8 atoms, 147 k-points, 1,176-point k-mesh for the density of states): 15 s on 4 vCPUs (AMD EPYC).", "Our DFT code, r²SCAN+SOC single point with density of states (8 atoms, 147 k-points, 1,176-point k-mesh for the density of states): 28 s on 16 vCPUs (AMD EPYC).", "Together these used 20 vCPU-minutes."]}}